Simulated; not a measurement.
{"formula": "Sc5ZrRh6", "space_group": "Cmmm", "property": "orbital make-up of the electronic states", "method": {"name": "r²SCAN, with Löwdin's projections of the states", "program": "our DFT code", "known_error": "In our tests on 61 crystals, our DFT code and VASP agreed within 0.05 eV on a centre and 1 point on a share nine times in ten, but another choice of orbitals often changes a share by 10 to 60% of itself, and typically moves a centre by 0.1 eV, or by 0.3 for an early metal's d and 0.7 for a metal's p."}, "notes": ["Our DFT code projects the states on free atoms' orbitals, made orthogonal by Löwdin's method, and our own script averages over energy, so counts and shares are approximate.", "A shell's centre is the mean energy of the middle 80% of its filled states, over all its element's atoms, and its marks are the means around their 10% and 90% points. Its count includes its share of the bonds, so a formally empty shell has one too.", "Energies are from the Fermi level, and states are counted down to −12 eV, or −17 for Sc 3d and Zr 4d. A shell may have gaps between its marks, so its centre is a mean and needn't be a level. Weight in a distant band can pull a mark far out, and the centre too.", "Densities of states are of both spins, and are converged to about 5%, except beside narrow peaks and in dips. Those at the Fermi level are averaged over about 0.1 eV, so beside a steep edge they take in its tail.", "The rest of the states lies in shells that aren't named, such as most elements' outer s, or in no orbital, as between the atoms. Most metals' empty p shells aren't projected on, so their neighbours' counts and shares take in part of that weight.", "The d shell of Sc is wide enough to take in part of the neighbours' states, so its weight in the filled states and at the Fermi level can be too high."], "values": {"filled_shells": {"Sc 3d": {"electrons_per_atom": 1.8, "centre_eV": -2.86, "lower_mark_eV": -4.4, "upper_mark_eV": -0.9}, "Zr 4d": {"electrons_per_atom": 2.9, "centre_eV": -3.27, "lower_mark_eV": -4.6, "upper_mark_eV": -0.9}, "Rh 4d": {"electrons_per_atom": 8.4, "centre_eV": -3.13, "lower_mark_eV": -4.3, "upper_mark_eV": -1.9}}, "states_at_the_fermi_level_per_eV_per_atom": 0.5, "mean_states_per_eV_per_atom_in_ranges_from_the_fermi_level": {"−1.5 to 0 eV": 0.35, "−0.3 to 0 eV": 0.33, "0 to 0.3 eV": 0.73, "0 to 1.5 eV": 0.99}, "shares_at_the_fermi_level_percent": {"Rh 4d": 44, "Sc 3d": 29, "Zr 4d": 9, "the rest": 18}, "states_at_the_fermi_level_per_eV_per_atom_of_its_element": {"Sc 3d": 0.35, "Zr 4d": 0.53, "Rh 4d": 0.44}}, "structure": {"cell": {"a": 4.559, "b": 13.674, "c": 6.464}, "sites": [["Sc", "2a", 0, 0, 0], ["Sc", "4i", 0, 0.3332, 0], ["Sc", "4j", 0, 0.3311, 0.5], ["Zr", "2d", 0, 0, 0.5], ["Rh", "4l", 0, 0.5, 0.2526], ["Rh", "8n", 0, 0.1653, 0.25]], "relaxed_in": "r²SCAN", "starting_structure": "a calculated one from the Alexandria database"}, "ground_state": {"method": "r²SCAN", "program": "our DFT code", "energy_above_hull_meV_per_atom": 8, "magnetic_order": "none"}, "notes_on_the_results": {"notes": ["Within 1.5 eV of the Fermi level the density of states, per eV and atom and averaged over about 0.1 eV, is highest (1.63) at the upper end of that range. Within 1.5 eV of the Fermi level it is lowest (0.21) at −0.35 eV."]}, "run_times": {"this_property": ["Our DFT code, r²SCAN single point with density of states (12 atoms, 384 k-points, 2,250-point k-mesh for the density of states): 42 s on 16 vCPUs (AMD EPYC)."]}}